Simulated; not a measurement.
{"formula": "Mg3Zn2Ga", "space_group": "P4/mmm", "property": "optical response and colour of a metal", "method": {"name": "r²SCAN", "program": "dft", "known_error": "In our tests on 21 metals, its reflectance near 633 nm missed the measured one by 4 percentage points in the median, but by 19 to 28 in copper, TiN and AuAl₂, and in an earlier test by 38 in VN."}, "notes": ["The spectrum is that of independent particles, without local fields or spin–orbit coupling. The free electrons' damping isn't calculated, but taken as 0.1 eV. The transitions between bands are smeared by 0.1 eV, and their lifetimes, which would smooth peaks and dips, are left out.", "A reflectance is a flat surface's at normal incidence, and the colour is that of its mirror reflection in daylight. They and ε are means over polarisations. The film is free-standing and has that mean ε, and the sunlight is AM1.5G. The sphere is far smaller than the wavelength, and a value for a range is a mean over photon energy. The dip is the lowest clear local minimum from 390 to 750 nm, and its place is only rough.", "The lowest plasmon is taken as the first energy at which ε₁ rises through zero with an ε₂ under 2, or under 5 if that zero is sharp. The strongest peak of energy loss can lie far higher. Over 8 eV ε₁ often grazes zero, so the plasmon can be many eV wide, and another zero could have counted. Its energy hasn't been tested against measurement."], "values": {"unscreened_plasma_energy_of_free_electrons_eV": 8.79, "least_unscreened_plasma_energy_over_polarisations_eV": 8.63, "polarisation_of_plasmon_and_onset": "none, as they are those of the mean ε", "lowest_plasmon_eV": 12.36, "interband_onset_eV": null, "reflectance_percent": {"450 nm": 75, "550 nm": 72, "633 nm": 90, "650 nm": 91}, "permittivity_at_633_nm": {"ε1": -24, "ε2": 6.7}, "dip_in_reflectance": {"wavelength_nm": 520, "reflectance_percent": 70}, "interband_ε2": {"0.5 eV": 148, "0.75 eV": 74, "1 eV": 39, "1.25 eV": 20, "1.5 eV": 12, "2 eV": 5.8, "3 eV": 9.8, "5 eV": 1.8}, "plasmonic_quality_−ε1/ε2_at_633_nm": 3.6, "colour_CIELAB": {"L*": 90, "a*": 9, "b*": 1, "C*": 9}, "sunlight_absorbed_by_an_opaque_piece_percent": 13, "daylight_through_a_10_nm_film_percent": 26, "width_of_hyperbolic_range_eV": 0.0, "absorption_of_a_small_sphere_in_water_um2_per_um3": {"400 to 700 nm": 9.3, "700 to 1350 nm": 0.78}, "mean_interband_ε2_from_800_to_2500_nm": 51}, "structure": {"cell": {"a": 3.196, "c": 10.456}, "sites": [["Mg", "1a", 0, 0, 0], ["Mg", "2g", 0, 0, 0.326], ["Zn", "2h", 0.5, 0.5, 0.1615], ["Ga", "1d", 0.5, 0.5, 0.5]], "relaxed_in": "r²SCAN", "starting_structure": "a calculated one from the Alexandria database"}, "ground_state": {"method": "r²SCAN", "program": "dft", "energy_above_hull_meV_per_atom": 77, "magnetic_order": "none"}, "notes_on_the_results": {"notes": ["The free electrons' plasma energy is 8.79 eV (8.9 across c and 8.6 along c). With the transitions between bands, the lowest plasmon lies at 12.36 eV, where the mean ε₁ rises through zero and ε₂, with the free electrons' part, is 0.28.", "Up to 8 eV, the mean ε₂ of the transitions between bands has a local peak of 16 at 2.6 eV. It is already over 1 at 0.3 eV, the lowest energy that is looked at, so no onset is given. A clear window, in which it stays under 1 just above the plasmon, is looked for only where the plasmon lies under 5 eV.", "The absorption of a small sphere of it in water has no strong, clear peak between 0.5 and 5 eV, but rises to 92 μm² per μm³ by 5 eV. The sphere's plasmon needs ε₁ near −3.5 and a small ε₂."]}, "run_times": {"this_property": ["r²SCAN single point with independent-particle optics (6 atoms, 588 k-points, 147-point k-mesh for the optics, 68 bands, k·p interpolation between the k-points): 40 s on 4 vCPUs (Intel Xeon)."]}}